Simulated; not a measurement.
{"formula": "C12H10Cl2N2O4Pd", "space_group": "P-1", "property": "Bader charges", "method": {"name": "r²SCAN+rVV10, with Bader's analysis of the density", "program": "our DFT code", "known_error": "In our tests on over 100 crystals, our DFT code's and VASP's mean charges of an element differed by 0.01 e in the median, and by about 0.3 e at most, in perchlorates, where our DFT code's match a calculation with all the electrons."}, "notes": ["Sites are numbered by element in the order of the structure's list, and are given only where an element's atoms differ by 0.05 e or more.", "A Bader charge is not an oxidation state: in a salt it's usually smaller, and in an alloy it also counts how the atoms share the space.", "Our own script averages the atoms' charges, and gives any maximum of the density on a bond between two like atoms of a non-metal or metalloid to those atoms."], "caution": "The crystal's structure or ground state is in some doubt; see the notes after the results.", "values": {"mean_charges_e": {"N": -1.26, "H": 0.24, "Pd": 0.79, "C": 0.45, "O": -1.23, "Cl": -0.56}, "charges_of_unlike_sites_e": {"H1": 0.16, "H2": 0.14, "H3": 0.14, "H4": 0.12, "H5": 0.66, "C1": 0.52, "C2": 0.0, "C3": 0.51, "C4": -0.01, "C5": -0.01, "C6": 1.67}, "mean_basin_volumes_Å3": {"N": 11.5, "H": 4.7, "Pd": 16.9, "C": 9.3, "O": 17.3, "Cl": 28.8}}, "structure": {"cell": {"a": 3.773, "b": 7.52, "c": 12.157, "alpha": 75.25, "beta": 91.82, "gamma": 80.61}, "sites": [["N", "2i", 0.0292, 0.9025, 0.8602], ["H", "2i", -0.0193, 0.5035, 0.7919], ["H", "2i", 0.1405, 0.339, 0.0535], ["H", "2i", 0.185, 0.1402, 0.7622], ["H", "2i", 0.3208, 1.0033, 0.5974], ["H", "2i", 0.3495, 0.4056, 0.5602], ["Pd", "1a", 0, 0, 0], ["C", "2i", 0.0368, 0.27, 0.1321], ["C", "2i", 0.0292, 0.6446, 0.7807], ["C", "2i", 0.1426, 1.0008, 0.7632], ["C", "2i", 0.1687, 0.7404, 0.6831], ["C", "2i", 0.2162, 0.9237, 0.6727], ["C", "2i", 0.2925, 0.6431, 0.5958], ["O", "2i", 0.2237, 0.4733, 0.6144], ["O", "2i", 0.4579, 0.7163, 0.5154], ["Cl", "2i", 0.3806, 0.7313, 0.1023]], "relaxed_in": "r²SCAN+rVV10", "starting_structure": "a measured one from the Crystallography Open Database"}, "ground_state": {"method": "r²SCAN+rVV10", "program": "our DFT code", "energy_above_hull_meV_per_atom": 204, "magnetic_order": "none"}, "notes_on_the_results": {"notes": ["The remaining notes are on the crystal's structure and ground state.", "Its volume ends 7% smaller than in the measured structure from which it began. The calculation leaves out thermal and zero-point expansion.", "In our tests on crystals of molecules, so narrow a gap in r²SCAN+rVV10 was typically 25 to 40% narrower than HSE06's."]}, "run_times": {"this_property": ["Our DFT code, r²SCAN+rVV10 single point with Bader charges (31 atoms, 150 k-points): 29 s on 16 vCPUs (AMD EPYC)."]}}